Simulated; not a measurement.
{"formula": "Fe4O5", "space_group": "Cmc2_1", "property": "the elastic constants, and the bulk, shear and Young's moduli", "method": {"name": "small strains, starting from the crystal as relaxed in revPBE", "program": "our DFT code", "run_in": "revPBE", "as_run": ["Our DFT code strained the relaxed crystal, in revPBE."], "in_general": "The cell is strained slightly along each independent direction, its atoms are relaxed, and the elastic constants are read from the stresses, in the ground state's own method and magnetic order. The moduli are Hill's means for a dense polycrystal at 0 K. They say how a perfect crystal gives at first, and nothing of when it yields or breaks. Our DFT code, VASP or ABINIT gives the forces and stresses, and our own scripts fit the constants to them. Outside our DFT code they also relax the atoms, and they correct VASP's stress for its cutoff.", "caveats": ["The ground state's runs didn't search the filling of the open d or f shell, so a state of lower energy, perhaps with a gap, may have been missed."]}, "notes": ["Our DFT code strained the relaxed crystal, in revPBE."], "caution": "Some of these results are doubtful; see the notes after them.", "values": {"bulk_modulus_in_GPa": 163, "shear_modulus_in_GPa": 52, "Young's_modulus_in_GPa": 142}, "structure": {"cell": {"a": 2.85, "b": 10.004, "c": 12.823}, "sites": [["Fe", "4a", 0, 0.0066, 0], ["Fe", "4a", 0, 0.2381, 0.1279], ["Fe", "4a", 0, 0.2527, 0.8706], ["Fe", "4a", 0, 0.4913, 0.251], ["O", "4a", 0, 0.1257, 0.3019], ["O", "4a", 0, 0.1531, 0.7133], ["O", "4a", 0, 0.3477, 0.0016], ["O", "4a", 0, 0.3975, 0.3996], ["O", "4a", 0, 0.4161, 0.6134]], "relaxed_in": "revPBE", "starting_structure": "a measured one from the Crystallography Open Database"}, "notes_on_the_results": {"notes": ["Elastic constants in GPa (atoms relaxed under strains of about 2%, x along a and y in the plane of a and b): C₁₁ = 279, C₁₂ = 121, C₁₃ = 108, C₂₂ = 288, C₂₃ = 129, C₃₃ = 207, C₄₄ = 53.7, C₅₅ = 29.7, C₆₆ = 53.6.", "A polycrystal, by Hill's mean: bulk modulus 163 GPa, shear modulus 52.2 GPa, Young's modulus 142 GPa, Poisson's ratio 0.36.", "A strain moves atoms by up to 0.07 Å, so a constant may depend on the strain's size."]}, "run_times": {"this_calculation": ["Our DFT code, revPBE relaxation in a fixed cell for the elastic constants, 4 runs (18 atoms, 2,000 k-points, spin-polarised): from 24 min (8 steps) to 68 min (12 steps) on 32 vCPUs, summing to 3.1 h.", "Our DFT code, revPBE relaxation in a fixed cell for the elastic constants, 3 runs (18 atoms, 2,000 k-points, spin-polarised): from 10 min (4 steps) to 63 min (12 steps) on 16 vCPUs, summing to 2.0 h.", "Our DFT code, revPBE single point for the elastic constants (18 atoms, 2,000 k-points, spin-polarised): 3.6 min on 16 vCPUs (AMD EPYC).", "Together these used 131 vCPU-hours."]}}